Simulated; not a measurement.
{"formula": "Y2In", "space_group": "P6_3/mmc", "property": "electron–phonon coupling and superconductivity", "method": {"name": "An attempt at harmonic phonons and their coupling to the electrons by linear response in r²SCAN, without spin–orbit coupling, and then at the isotropic Eliashberg equations, with an assumed μ* of 0.13, the conventional value (arXiv:cond-mat/9604124), which we take at the phonons' root mean square energy", "program": "dft", "known_error": "In our tests on 39 superconductors it gave 0.3 to 5.5 times the measured transition temperature, and typically 1.3 times, on 20 its λ was typically 1.5 times the value inferred from experiment, and a few metals that hardly superconduct, or don't, got transitions of up to 12 K."}, "notes": ["The DFT code relaxed the crystal again in r²SCAN, where its volume is the same. Linear response gave its harmonic phonons and their coupling to the electrons, on a mesh that stands for a supercell 14 Å wide. The electrons' smearing of 0.4 eV, with which the phonons were calculated, can hide a weak charge-density wave. For the sums over the Fermi surface, the phonons and their coupling were interpolated onto a much denser mesh.", "The remaining notes are on the crystal's structure and ground state.", "r²SCAN can give a metal moments that are too large, or that the real one lacks, and can choose the wrong order."], "caution": "Some of these results are doubtful; see the notes after them.", "structure": {"cell": {"a": 5.399, "c": 6.756}, "sites": [["Y", "2a", 0, 0, 0], ["Y", "2c", "1/3", "2/3", 0.25], ["In", "2d", "1/3", "2/3", 0.75]], "relaxed_in": "r²SCAN", "starting_structure": "a measured one from the Crystallography Open Database"}, "values": {"electron_phonon_coupling_lambda": null, "superconducting_temperature_K": null}, "ground_state": {"method": "r²SCAN", "program": "dft", "energy_above_hull_meV_per_atom": 0, "magnetic_order": "antiferromagnetic", "kind_of_order_is_decided_in_this_method": false}, "notes_on_the_results": {"notes": ["No value is given. The ground state has moments, which a run in PBEsol didn't keep, and this calculation is of the crystal without them.", "The run for the linear response has 2.6 times as many states at the Fermi level as the ground state's, so its coupling could be that of another state. Relaxed again, its volume is the same. The run's numbers follow all the same. They may be far off.", "Coupling: λ = 1.01, with 1.52 states per eV per atom at r²SCAN's Fermi level. The density of states is averaged over much less than 0.1 eV, and a mean over that range differs from it. The phonons that couple have a logarithmic mean of 6.0 meV and a root mean square of 9.6 meV, so λ⟨ω²⟩ = 92 meV². That product goes inversely as the mass of the atoms that move, so it weighs light atoms most, and compares the strength of scattering only between crystals of like masses. The highest phonon is 22.3 meV.", "Phonons under 6.6 meV give half of λ. By wavevector, the 31% of the zone that couples most strongly gives half. The three lowest of the 18 branches give 53%. By the atoms that move, Y gives 0.74 and In gives 0.27.", "Transition: the isotropic Eliashberg equations give 4.4 K with an assumed repulsion of μ* = 0.13 at the phonons' root mean square energy, 5.4 K with 0.10 and 3.5 K with 0.16. McMillan's formula gives 4.2 K, and Allen and Dynes's 4.5 K.", "The anisotropic equations, which let the gap vary over the Fermi surface as it can in a clean crystal, and follow the density of states away from the Fermi level, give 5.0 K. At a quarter of that temperature, the middle 90% of the states at the Fermi level have gaps of 0.56 to 1.10 meV, a spread of 70% of their mean.", "The coupling makes the electrons 1 + λ = 2.01 times as heavy, and with that their heat capacity over the temperature is γ = 21.58 mJ/(mol K²) per formula unit. The bands alone give a plasma energy of E = 2.9 eV and a Fermi speed of v = 0.25 × 10⁶ m/s, in the mean over directions. Without defects, the London penetration depth is then ħc√(1 + λ)/E = 96 nm. Mitrović's fit gives a superconducting gap of Δ = 0.734 meV for the isotropic transition, and so a coherence length of ħv/(πΔ(1 + λ)) = 35.1 nm.", "With an eighth of the points on the mesh for the Fermi surface, λ comes out 9% lower, and the transition 0.3 K lower. That is usually mostly the coarser mesh's own error, and no error bar. The full mesh's density of states is within 3% of the converged one. The phonons' own mesh wasn't refined. At q = (0.5, 0, 0) and q = (0.5, 0, 0.5) in the reciprocal axes of the cell that is given, where a distortion would double the primitive cell, the phonons are merely interpolated, so an instability there could be missed. Correcting the interpolated phonons on a finer mesh of k-points moves λ by 16%, so it is rougher than usual.", "The Fermi level lies on a narrow peak, where the density of states is 28% above its mean over about 0.2 eV either way. The smeared phonons don't feel that peak, and scattering would wash it out, so λ may be too high. Spin fluctuations are left out, and if they are strong here they would lower the transition, or remove it.", "The remaining notes are on the crystal's structure and ground state.", "The magnetic order is undecided, since the lowest states are too close to rank with confidence.", "In its magnetic order, a distortion strains the crystal by up to 0.3% and shifts atoms by up to 0.09 Å, which is averaged out in the structure that is given."]}, "run_times": {"this_property": ["r²SCAN single point, 2 runs (6 atoms): 4 s (100 k-points) and 9 s (648 k-points) on 4 vCPUs (AMD EPYC).", "r²SCAN relaxation (6 atoms, 294 k-points, 4 steps): 10 s on 4 vCPUs (AMD EPYC).", "r²SCAN DFPT electron–phonon coupling with its ground state, Boltzmann resistivity and Eliashberg equations (6 atoms, 144 k-points, 18-point q-mesh, 3,888-point fine k- and q-mesh): 35 min on 16 vCPUs (AMD EPYC).", "Together these used 9.2 vCPU-hours."]}}